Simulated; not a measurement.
{"formula": "SrB6", "space_group": "Pm-3m", "property": "Bader charges", "method": {"name": "r²SCAN, with Bader's analysis of the density", "program": "our DFT code", "known_error": "In our tests on over 100 crystals, our DFT code's and VASP's mean charges of an element differed by 0.01 e in the median, and by about 0.3 e at most, in perchlorates, where our DFT code's match a calculation with all the electrons."}, "notes": ["A Bader charge is not an oxidation state: in a salt it's usually smaller, and in an alloy it also counts how the atoms share the space.", "Our own script averages the atoms' charges, and gives any maximum of the density on a bond between two like atoms of a non-metal or metalloid to those atoms.", "Electrons between the atoms, as in an electride, count as an atom's unless the density has a maximum there."], "caution": "The crystal's structure or ground state is in some doubt; see the notes after the results.", "values": {"mean_charges_e": {"Sr": 1.55, "B": -0.26}, "mean_basin_volumes_Å3": {"Sr": 16.7, "B": 9.5}}, "structure": {"cell": {"a": 4.189}, "sites": [["Sr", "1a", 0, 0, 0], ["B", "6f", 0.2035, 0.5, 0.5]], "relaxed_in": "r²SCAN", "starting_structure": "a measured one from the Crystallography Open Database"}, "ground_state": {"method": "r²SCAN", "program": "our DFT code", "energy_above_hull_meV_per_atom": 0, "magnetic_order": "none"}, "notes_on_the_results": {"notes": ["The remaining notes are on the crystal's structure and ground state.", "The ground state's bands, in r²SCAN, touch or overlap only slightly, and that functional can close a real gap."]}, "run_times": {"this_property": ["Our DFT code, r²SCAN single point with Bader charges (7 atoms, 500 k-points): 3 s on 4 vCPUs (AMD EPYC)."]}}